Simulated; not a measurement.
{"formula": "Cd7ZnTe8", "space_group": "F-43m", "property": "band gap", "method": {"name": "HSE06, without phonons or spin–orbit coupling, but for the values that name the coupling", "program": "dft", "known_error": "In our tests on 150 semiconductors to which it gave 1 to 4 eV, HSE06 missed the measured gap by 0.3 eV on average, and was up to about 1 eV too narrow in ionic ones."}, "notes": ["Whether the gap is direct is left open, since the calculated cell is nearly 8 copies of a smaller one, whose bands it folds together.", "The change that spin–orbit coupling makes to the gap is from HSE06 made self-consistent with it.", "In our tests on 16 gaps under 4 eV, HSE06 with the coupling was 0.2 eV narrower than measured on average, and it can be 1 eV narrower in an ionic crystal."], "caution": "The crystal's structure or ground state is in some doubt; see the notes after the results.", "values": {"band_gap_eV": 1.61, "gap_type": null, "least_direct_gap_eV": null, "band_gap_with_spin_orbit_eV": 1.31}, "structure": {"cell": {"a": 12.924}, "sites": [["Cd", "4a", 0, 0, 0], ["Cd", "24g", 0.0015, 0.25, 0.25], ["Zn", "4b", 0.5, 0.5, 0.5], ["Te", "16e", 0.3804, 0.3804, 0.3804], ["Te", "16e", 0.8749, 0.8749, 0.8749]], "relaxed_in": "r²SCAN+rVV10", "starting_structure": "an ordered model of a disordered alloy, made by putting other elements into a structure from the Materials Project or the Crystallography Open Database and relaxing it with the learned potential PET-OMat"}, "ground_state": {"method": "r²SCAN+rVV10", "program": "dft", "energy_above_hull_meV_per_atom": 7, "band_gap_eV": 1.19, "band_gap_with_spin_orbit_eV": 0.93, "magnetic_order": "none"}, "notes_on_the_results": {"notes": ["The remaining notes are on the crystal's structure and ground state.", "The ground state's band edges weren't searched for again with spin–orbit coupling, so its gap with that may be too wide."]}, "run_times": {"this_property": ["HSE06 single point with band energies (16 atoms, 3×3×3 k-mesh, bands at 1 k-point): 51 s on 16 vCPUs (AMD EPYC).", "HSE06 single point (16 atoms, 2×2×2 k-mesh): 14 s on 16 vCPUs (AMD EPYC).", "HSE06+SOC single point (16 atoms, 2×2×2 k-mesh): 49 s on 32 vCPUs (AMD EPYC).", "Together these used 43 vCPU-minutes."]}}